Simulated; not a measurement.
{"film": "amorphous InGaZnO₄ of low density (4.75 g/cm³)", "defect": "an oxygen vacancy", "method": "Plane-wave PAW DFT in VASP 6.6.1, with the potentials In_d, Ga_d_GW, Zn, O and H, at 450 eV, in a periodic amorphous cell of about 72 metal atoms, made self-consistent at the one k-point (¼, ¼, ¼). Each run begins with a rough one in PBEsol, which in a charged cell gives a BRMIX warning, as it starts from neutral atoms. Every run is a single point at a structure that r²SCAN relaxed in our DFT code, in a cell that a learned potential had quenched. A defect's structure is a minimum from a search about one site. It needn't be the lowest there, nor its charge the stable one. The cell has one defect for about 100 O, and a uniform background cancels any charge. Its O are matched to the perfect film's by the least movement, which also names any vacant site, and a distance from the defect is from the nearest of that site and its H. r²SCAN and LAK are meta-GGAs, and HSE06 is a screened hybrid. A hyperfine coupling, as ESR or ENDOR sees it, is between the cell's one unpaired electron and a nucleus, with the atoms at rest, scalar relativity and no spin–orbit coupling. It has an isotropic (Fermi contact) part and a dipolar one, and its principal values include both. The core's polarisation is included for O, and left out for the metals. The nuclear g-factors are 5.586 for ¹H, −0.758 for ¹⁷O, 1.231 for ¹¹⁵In, 1.344 for ⁶⁹Ga and 0.350 for ⁶⁷Zn, from PySCF's table. An atom's spin is that within its own sphere, so the atoms' spins add up to less than one, and H's small sphere holds only about 37% of a neutral H atom's. The spread is the share of the atoms over which the spin lies, by the participation ratio of their spins' sizes. The pattern's standard deviation is that in field of all the ESR lines together, resolved splittings included, from the couplings of all the cell's In, Ga and H, taken as those isotopes, over all directions, at a g of 2 and in a much greater field. It isn't one line's width, and where one nucleus gives most of it, ESR may see separate lines. In, Ga and Zn count as bonded to O within 2.65, 2.35 and 2.5 Å, and to H within 2.45, 2.2 and 2.25, and H to O within 1.3.", "film's_making": "The film is modelled by 8 cubic, periodic and stoichiometric cells of 168 atoms, with no surface and no hydrogen of their own. A learned potential cooled each from a melt, at 10 K/ps from 1,900 to 700 K, in a swollen box that it then released, which left it less dense, with wider voids. r²SCAN relaxed the cells to zero pressure, though a cube keeps a shear stress of about 1 GPa, and aged them: it put a vacancy (neutral, and +2) or a proton at each O, or a hydride beside each metal atom, relaxed, undid that and relaxed again, and kept any form that was over 0.04 eV lower with no O–O or metal–metal bond. A wider search can still find lower ones. A sputtered or ALD film isn't made so, and its structure may differ.", "known_errors": "Such a form is almost never the stable one, and many sites have none. Of about 2,100, 99% lay over the mean of the two neighbouring charges in HSE06, and a neutral H atom by 1.7 to 3.2 eV. In eight small radicals in r²SCAN, each element's largest principal values were on average within 3% of those of PySCF with all electrons. In another, whose spin lies in a p orbital of O, r²SCAN's isotropic part there was 50% too large, and HSE06's 4%. At a Zn with spin in its d shell, the core's term that is left out can exceed the isotropic coupling. In six defects' cells in r²SCAN, four k-points moved the largest isotropic coupling by at most 3%, though in three the gap closed, so a larger cell, which wasn't tried, might not hold the electron so. LAK's and HSE06's values are at r²SCAN's structure, and would differ at their own. No second code has repeated a film.", "lab_check": "Against the largest principal values at ten nuclei, of interstitial Zn in ZnSe, H in CaF₂, muonium in MgO and the radicals ZnH, GaO and InO, HSE06's median miss was 5%, with eight within 30%, which passes our bars of 15% and three quarters. r²SCAN's was 5%, and LAK's 6%. But the only Ga and In among them, in GaO and InO, were 46 and 68% too small in HSE06, 30 and 44% in r²SCAN, and 10 and 12% in LAK. We found no measured coupling of a vacancy, or in a film.", "series": "Hyperfine couplings: oxygen vacancies in amorphous InGaZnO₄ of low density (4.75 g/cm³)", "cell": {"name": "cell 1, site 149", "atoms_with_no_defect": "In24 Ga24 Zn24 O96", "side_Å": 13.92, "film's_density_g/cm³": 4.75}, "charge": "+1", "metals_about_the_vacant_site_in_the_perfect_film": "In2Zn", "atoms_within_4_Å_of_the_defect_or_described_below,_by_their_numbers_in_this_cell,_xyz_in_Å": "the vacant site: 0.00 0.00 0.00; In 1: 0.43 -0.60 -1.82; In 17: -1.66 -1.86 0.20; Zn 51: 0.70 2.29 -1.24; O 113: -2.68 -0.28 -0.90; O 152: -0.22 -2.58 -1.24; O 133: -2.44 -0.78 1.80; Ga 39: -2.18 1.24 -2.16; O 145: -1.29 -0.25 -3.08; O 125: -0.16 -3.05 1.58; O 81: 2.04 1.65 -2.24; O 147: -0.12 3.50 -0.21; In 6: -3.33 0.93 0.83; O 84: -2.62 2.41 -0.70; O 111: 2.02 -1.11 -2.98; O 160: -0.98 2.57 -2.84; Zn 67: -0.48 -3.95 -2.80", "about_this_form": ["The perfect film here is a lower form of the cell, to which the search for this defect led."], "electrons": "one more than O²⁻, OH⁻, H⁻ and H₂ need", "spin's_spread": {"r²SCAN": 0.035, "LAK": 0.034, "HSE06": 0.029}, "atom_with_the_most_spin_in_its_sphere": {"r²SCAN": "In 1", "LAK": "In 1", "HSE06": "In 1"}, "nuclei,_which_are_any_H_and_the_atoms_with_the_most_spin_or_contact_density": [{"nucleus": "¹¹⁵In of atom 1", "neighbours": "O at 2.04, 2.16 and 2.16 Å; nearest metal Zn at 2.96 Å", "from_the_defect_Å": 1.96, "in_the_perfect_film": "O at 2.02, 2.06, 2.18, 2.19 and 2.24 Å; nearest metal Zn at 2.86 Å", "moved_from_there_Å": 0.16, "spin_in_s,_p_and_d": {"r²SCAN": "0.145 0.092 -0.002", "LAK": "0.154 0.098 -0.006", "HSE06": "0.171 0.091 0.001"}, "isotropic_coupling_MHz": {"r²SCAN": 4575, "LAK": 4762, "HSE06": 4863}, "principal_values_MHz": {"r²SCAN": [4478, 4484, 4762], "LAK": [4661, 4667, 4959], "HSE06": [4760, 4766, 5064]}}, {"nucleus": "¹⁷O of atom 81", "neighbours_(and_how_many_O_each_metal_has)": "Zn at 1.79 Å (3 O), In at 2.09 Å (5 O), In at 2.26 Å (5 O)", "from_the_defect_Å": 3.45, "in_the_perfect_film": "In at 2.16 Å (5 O), Zn at 2.18 Å (4 O), In at 2.24 Å (5 O), In at 2.26 Å (6 O)", "moved_from_there_Å": 0.7, "spin_in_s,_p_and_d": {"r²SCAN": "0.005 0.087 0.000", "LAK": "0.006 0.089 0.000", "HSE06": "0.006 0.085 0.000"}, "isotropic_coupling_MHz": {"r²SCAN": -45.4, "LAK": -50.5, "HSE06": -44.2}, "principal_values_MHz": {"r²SCAN": [-28.3, -28.7, -79.0], "LAK": [-34.3, -35.1, -82.0], "HSE06": [-27.4, -27.6, -77.5]}}, {"nucleus": "¹⁷O of atom 152", "neighbours_(and_how_many_O_each_metal_has)": "Zn at 2.10 Å (4 O), In at 2.15 Å (5 O), In at 2.16 Å (3 O), In at 2.36 Å (6 O)", "from_the_defect_Å": 2.87, "in_the_perfect_film": "Zn at 2.05 Å (5 O), In at 2.18 Å (5 O), In at 2.21 Å (6 O), In at 2.31 Å (6 O)", "moved_from_there_Å": 0.14, "spin_in_s,_p_and_d": {"r²SCAN": "0.006 0.069 0.000", "LAK": "0.006 0.072 0.000", "HSE06": "0.007 0.069 0.000"}, "isotropic_coupling_MHz": {"r²SCAN": -54.2, "LAK": -55.5, "HSE06": -53.9}, "principal_values_MHz": {"r²SCAN": [-40.6, -40.8, -81.2], "LAK": [-42.8, -42.9, -80.8], "HSE06": [-39.7, -40.2, -81.8]}}, {"nucleus": "⁶⁷Zn of atom 51", "neighbours": "O at 1.78, 1.79 and 2.34 Å; nearest metal In at 2.96 Å", "from_the_defect_Å": 2.69, "in_the_perfect_film": "O at 1.89, 1.89, 2.15 and 2.18 Å; nearest metal In at 2.86 Å", "moved_from_there_Å": 1.05, "spin_in_s,_p_and_d": {"r²SCAN": "-0.007 0.008 0.027", "LAK": "-0.009 0.007 0.028", "HSE06": "-0.006 0.009 0.022"}, "isotropic_coupling_MHz": {"r²SCAN": -31.3, "LAK": -41.9, "HSE06": -28.7}, "principal_values_MHz": {"r²SCAN": [-25.8, -29.5, -38.6], "LAK": [-36.1, -40.0, -49.6], "HSE06": [-23.2, -27.6, -35.4]}}, {"nucleus": "⁶⁷Zn of atom 67", "neighbours": "O at 1.89, 2.08, 2.10 and 2.13 Å; nearest metal Zn at 3.02 Å", "from_the_defect_Å": 4.87, "in_the_perfect_film": "O at 2.05, 2.07, 2.10, 2.19 and 2.25 Å; nearest metal Zn at 3.17 Å", "moved_from_there_Å": 0.11, "spin_in_s,_p_and_d": {"r²SCAN": "0.003 0.002 0.001", "LAK": "0.003 0.002 0.001", "HSE06": "0.002 0.002 0.001"}, "isotropic_coupling_MHz": {"r²SCAN": 12.2, "LAK": 11.7, "HSE06": 10.1}, "principal_values_MHz": {"r²SCAN": [11.6, 11.8, 13.3], "LAK": [11.1, 11.2, 12.8], "HSE06": [9.5, 9.6, 11.0]}}, {"nucleus": "¹¹⁵In of atom 17", "neighbours": "O at 2.07, 2.08, 2.15, 2.18 and 2.36 Å; nearest metal Zn at 3.04 Å", "from_the_defect_Å": 2.5, "in_the_perfect_film": "O at 2.10, 2.17, 2.17, 2.21, 2.25 and 2.31 Å; nearest metal In at 3.05 Å", "moved_from_there_Å": 0.37, "spin_in_s,_p_and_d": {"r²SCAN": "0.001 0.000 0.002", "LAK": "-0.001 -0.002 0.002", "HSE06": "0.001 0.000 0.001"}, "isotropic_coupling_MHz": {"r²SCAN": 21.2, "LAK": -9.7, "HSE06": 20.2}, "principal_values_MHz": {"r²SCAN": [17.4, 18.6, 27.7], "LAK": [-3.1, -12.5, -13.6], "HSE06": [16.4, 17.2, 27.0]}}], "ESR_pattern's_standard_deviation_mT": {"whole": {"r²SCAN": 469.6, "LAK": 488.9, "HSE06": 499.2}, "without_the_nucleus_that_adds_most": {"r²SCAN": 3.7, "LAK": 2.7, "HSE06": 3.3}}, "run_times": ["r²SCAN single point with spin, and hyperfine couplings, in VASP (167 atoms): 3,072 s on 16 vCPUs (Intel Xeon).", "LAK single point with spin, and hyperfine couplings, in VASP (167 atoms): 2,486 s on 16 vCPUs (AMD EPYC).", "HSE06 single point with spin, and hyperfine couplings, in VASP (167 atoms): 3,981 s on 32 vCPUs (Intel Xeon)."]}